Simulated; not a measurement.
{"formula": "Cu3AsO6", "space_group": "C2/c", "property": "altermagnetism and spin splitting", "method": {"name": "r²SCAN", "program": "dft", "known_error": "Its classing of a given order agreed with a second analysis for all 137 antiferromagnets in our tests, so it is as sure as the calculated order and structure."}, "notes": ["The remaining notes are on the crystal's structure and ground state.", "r²SCAN can choose the wrong magnetic order, or give one to a crystal that really has none."], "caution": "The crystal's structure or ground state is in some doubt; see the notes after the results.", "values": {"is_altermagnet": false, "largest_spin_moment_within_a_sphere_μB": 0.89, "best_other_order_less_best_altermagnet_meV_per_magnetic_atom": -20}, "structure": {"cell": {"a": 8.428, "b": 8.403, "c": 5.736, "beta": 92.85}, "sites": [["Cu", "4e", 0, 0.5668, 0.25], ["Cu", "8f", 0.1302, 0.1316, 0.4177], ["As", "4c", 0.25, 0.25, 0], ["O", "8f", 0.1028, 0.1019, 0.0818], ["O", "8f", 0.1159, 0.4129, 0.0527], ["O", "8f", 0.1708, 0.2661, 0.6909]], "relaxed_in": "r²SCAN", "starting_structure": "a calculated one from the Alexandria database"}, "ground_state": {"method": "r²SCAN", "program": "dft", "energy_above_hull_meV_per_atom": 74, "magnetic_order": "antiferromagnetic"}, "notes_on_the_results": {"notes": ["In the calculated order, spins are parallel out to 2.85 Å, and opposed in all of the Cu2–Cu2 pairs at 2.96 Å and in all of the Cu1–Cu1 pairs at 3.08 Å. An element's sites are numbered as they come in the structure. The real crystal's pattern can be another.", "It isn't an altermagnet, since an inversion takes one spin's atoms to the other's, which makes the two spins' bands the same at every k-point. Of the orders that were searched, the best altermagnet lies 20 meV per Cu higher. That compares the best order of each sort on the structure and k-points of the search's rougher runs, and so leaves out what each gains by relaxing.", "The remaining notes are on the crystal's structure and ground state.", "The crystal's relaxation began in space group R-3 with 20 atoms in the primitive cell, and didn't keep that symmetry.", "Without a U, the gap in r²SCAN of a compound with moments on an open d shell can be several times too narrow."]}}